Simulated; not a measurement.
{"formula": "V2O3", "space_group": "R-3c", "property": "relaxed structure and ground state", "method": {"name": "B3LYP", "program": "dft", "in_general": "The crystal is relaxed with density functional theory in a plane-wave PAW code, using B3LYP, a hybrid functional that was fitted to molecules, with a fifth of exact exchange, with spin. DFT starts from a learned potential's guess (PET-MAD or PET-OMat) where that lies near the starting structure, and from the starting structure too where the guess goes far. A few collinear magnetic orders are tried wherever a moment survives, and the relaxation keeps the starting symmetry unless such an order lowers it. All this is at 0 K, for perfectly ordered crystals, without zero-point energy, spin–orbit coupling, a Hubbard U or long-range dispersion forces. Here r²SCAN relaxes each crystal first and searches its magnetic orders. B3LYP then relaxes it again on a coarser k-mesh, and its energy is corrected to the usual mesh by the change that r²SCAN shows between the two. In HSE06, where we tested it, that leaves an error of about 2 meV per atom in an insulator, and up to 20 in a metal. Where both functionals give a crystal no moments and a gap of over 0.15 eV, and r²SCAN shows that the coarser mesh displaces its structure, that is corrected in the same way."}, "caution": "Some of these results are doubtful; see the notes after them.", "structure": {"cell": {"a": 5.057, "c": 13.987}, "sites": [["V", "12c", 0, 0, 0.1498], ["O", "18e", 0.3059, 0, 0.25]], "relaxed_in": "B3LYP", "starting_structure": "a measured one from the Crystallography Open Database", "before_relaxation": {"space_group": "R-3c", "cell": {"a": 4.942, "c": 14.016}, "sites": [["V", "12c", 0, 0, 0.1533], ["O", "18e", 0.3198, 0, 0.25]]}}, "values": {"volume_Å3_per_atom": 10.32, "density_g_per_cm3": 4.82, "band_gap_eV": 2.26, "least_direct_gap_eV": 2.37, "magnetic_order": "antiferromagnetic", "net_spin_moment_μB_per_formula_unit": 0.0, "largest_atomic_spin_moment_μB": 1.48}, "measured": ["Measured at an unlisted temperature: a = 4.942 Å and c = 14.016 Å (Rozier et al., Zeitschrift für anorganische und allgemeine Chemie 628, 1236, 2002; COD 1532124). The relaxed volume is 4.5% larger. In the measured cell, the relaxed fractional coordinates put every atom within 0.07 Å of its measured place."], "notes_on_the_results": {"notes": ["Relaxed V₂O₃: space group R-3c, 10 atoms in the primitive cell, 10.32 Å³ per atom, 4.82 g/cm³", "Neighbours: V has 6 O (3 at 1.99 and 3 at 2.09 Å) [VO₆ octahedron, angles 80 to 100°]. O has 4 V (2 at 1.99 and 2 at 2.09 Å). The shortest V–V distance is 2.80 Å.", "Formation energy: −2.873 eV per atom, from bcc V (space group Im-3m) and O₂ molecules.", "Magnetism: undecided, since the states that were compared may fill their orbitals differently. The results here are for the one that ends lowest, which is antiferromagnetic, with no net moment. That doubt is from r²SCAN's search. Spins are parallel out to 2.80 Å, and opposed in 2/3 of the V–V pairs at 2.96 Å and in 2/3 at 3.46 Å. The spins form alternating (110) layers, 2.5 Å apart. The moments within atomic spheres, whose radii are about 0.4 of each atom's shortest bond and so grow with it, are V ±1.48 μB. r²SCAN searched the magnetic orders from 14 collinear starts. B3LYP ran two states with opposed spins, and the lowest was then relaxed in it, as were parallel spins. In B3LYP it lies 27 meV per V below them.", "This order strains the crystal by up to 2.0% and shifts atoms by up to 0.05 Å, which is averaged out in the structure above. Before that averaging, V has 6 O at 1.95 to 2.13 Å.", "B3LYP began from r²SCAN's result, and ran on a coarser k-mesh. r²SCAN makes this crystal a metal, unlike B3LYP, so it can't correct the energy for that mesh, which may leave it off by a few meV per atom.", "r²SCAN had relaxed the crystal to 9.90 Å³ per atom.", "The first relaxation, in r²SCAN, ended with no gap, so B3LYP was also started from the starting structure. That start ended within 4 meV per atom of the first, which is too near to rank them on these k-meshes. The first one's result is given.", "Band gap (B3LYP): 2.26 eV, indirect. The least direct gap is 2.37 eV. That is in the zone of the magnetic cell, which is twice as large as the crystal's primitive cell and folds its bands. On this structure r²SCAN has no gap."]}, "run_times": {"this_calculation": ["r²SCAN single point, 23 runs: from 3 s (10 atoms, 200 k-points, light settings) to 1.8 min (10 atoms, 200 k-points, spin-polarised, light settings) on 4 vCPUs, summing to 11 min.", "r²SCAN single point, 27 runs (spin-polarised): from 6 s (20 atoms, 100 k-points, light settings) to 2.1 min (20 atoms, 420 k-points) on 16 vCPUs, summing to 16 min.", "r²SCAN relaxation, 5 runs (spin-polarised): from 62 s (10 atoms, 432 k-points, 6 steps) to 3.2 min (20 atoms, 200 k-points, 8 steps) on 16 vCPUs, summing to 9.3 min.", "r²SCAN+U single point, 38 runs: from 5 s (10 atoms, 5×5×5 k-mesh, light settings) to 35 s (20 atoms, 64 k-points, spin-polarised, light settings) on 4 vCPUs, summing to 11 min.", "r²SCAN+U single point, 3 runs (20 atoms, spin-polarised): from 20 s (64 k-points, light settings) to 39 s (216 k-points) on 16 vCPUs, summing to 91 s.", "r²SCAN+U search for the lowest filling of the orbitals, 4 runs (spin-polarised, light settings): from 5 s (20 atoms, 18 k-points) to 50 s (10 atoms, 25 k-points) on 4 vCPUs, summing to 1.7 min.", "B3LYP single point, 15 runs (spin-polarised): from 59 s (10 atoms, 128 k-points) to 20 min (20 atoms, 64 k-points) on 16 vCPUs, summing to 1.7 h.", "PBEsol+U single point, 14 runs (spin-polarised): from 2 s (10 atoms, 25 k-points) to 11 s (20 atoms, 18 k-points) on 4 vCPUs, summing to 90 s.", "PBEsol+U search for the lowest filling of the orbitals, 7 runs (spin-polarised, light settings): from 27 s (10 atoms, 25 k-points) to 3.6 min (20 atoms, 18 k-points) on 4 vCPUs, summing to 8.3 min.", "B3LYP relaxation, 7 runs (spin-polarised): from 4.8 min (10 atoms, 128 k-points, 6 steps) to 57 min (20 atoms, 64 k-points, 8 steps) on 16 vCPUs (AMD EPYC), summing to 3.2 h.", "r²SCAN single point with band energies, 2 runs (20 atoms, 420 k-points, spin-polarised): 49 s (bands at 24 k-points) and 78 s (bands at 326 k-points) on 16 vCPUs (AMD EPYC).", "B3LYP single point with band energies (20 atoms, 72 k-points, bands at 4 k-points, spin-polarised): 7.6 min on 16 vCPUs (AMD EPYC).", "Together these used 91 vCPU-hours."]}}